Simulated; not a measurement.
{"formula": "Zr2Te4O11Br2", "space_group": "P-1", "property": "one free layer's structure and bands, and the energy to peel it off the crystal", "method": {"name": "r²SCAN+rVV10, with HSE06 for the gap that is marked so", "program": "dft", "known_error": "In our tests its exfoliation energies lay within the wide scatter of measurements for three crystals and 35% under the one measurement for a fourth, the gaps of 11 monolayers were on average a fifth narrower than tunnelling spectra give on a substrate (which itself narrows them), and the ionisation energies of three dichalcogenides were within 0.15 eV of the usual values on a substrate, so that with the narrow gaps their affinities came out 0.4 to 0.6 eV too large, while wide-gap BN's ionisation energy was 1.5 eV too small. Those tests were all without HSE06."}, "notes": ["Here k is in the reciprocal vectors of the layer's cell.", "The layer's other figures leave out spin–orbit coupling.", "The shortest contact between the crystal's layers is Te–Br.", "The layer was relaxed with about 14 Å of vacuum between its images, keeping its symmetry, and wasn't tested for distortions or unstable vibrations. Its cell is converged to about 0.3% by its stress, with any steps made between relaxations in fixed cells.", "The space group and the ground state are the bulk crystal's, as are the sizes of the errors in the later notes, though their warnings about the method hold for the layer too.", "The remaining notes are on the crystal's structure and ground state.", "The gap in r²SCAN+rVV10 is typically 20 to 30% too narrow, by our tests."], "caution": "Some of these results are doubtful; see the notes after them.", "values": {"exfoliation_energy_meV_per_Å2": 32.7, "exfoliation_energy_meV_per_atom": 69, "exfoliation_energy_without_relaxing_the_layer_meV_per_Å2": 41.2, "layer_band_gap_eV": 3.62, "layer_gap_is_direct": null, "layer_least_direct_gap_eV": 3.65, "layer_least_direct_gap_at": "a point near k = (0.22, −0.31)", "layer_band_gap_hse06_eV": 4.34, "layer_band_gap_with_spin_orbit_eV": 3.53, "layer_ionisation_energy_eV": 6.97, "layer_electron_affinity_eV": 3.35, "layer_magnetic_order": "none", "layer_thickness_between_outermost_nuclei_Å": 8.06, "layer_strain_when_freed_percent": {"least": -0.7, "greatest": -0.2}, "layer_spacing_in_the_crystal_Å": 8.25, "shortest_contact_between_layers_Å": 3.36}, "structure": {"free_layer": {"layer_group_in_its_standard_setting": "p-1", "cell": {"a": 7.806, "b": 10.7, "gamma": 107.75}, "columns": ["element", "x", "y", "height_Å"], "atoms": [["Zr", 0.2748, 0.3866, -0.122], ["Zr", 0.7318, 0.1083, -0.018], ["Zr", 0.2682, 0.8917, 0.018], ["Zr", 0.7252, 0.6134, 0.122], ["Te", 0.094, 0.6056, -2.358], ["Te", 0.5728, 0.333, -2.357], ["Te", 0.6284, 0.8629, -2.337], ["Te", 0.0862, 0.1182, -2.159], ["Te", 0.9138, 0.8818, 2.159], ["Te", 0.3716, 0.1371, 2.337], ["Te", 0.4272, 0.667, 2.357], ["Te", 0.906, 0.3944, 2.358], ["Br", 0.4699, 0.1178, -4.03], ["Br", 0.907, 0.8266, -3.901], ["Br", 0.093, 0.1734, 3.901], ["Br", 0.5301, 0.8822, 4.03], ["O", 0.3281, 0.2613, -1.748], ["O", 0.8247, 0.0117, -1.724], ["O", 0.205, 0.4865, -1.705], ["O", 0.2413, 0.7538, -1.525], ["O", 0.6907, 0.2405, -1.371], ["O", 0.6583, 0.7329, -1.245], ["O", 0.8976, 0.5635, -1.22], ["O", 0.1689, 0.0014, -1.214], ["O", 0.5278, 0.9395, -0.88], ["O", 0.5539, 0.4443, -0.846], ["O", 0.0293, 0.2121, -0.666], ["O", 0.9707, 0.7879, 0.666], ["O", 0.4461, 0.5557, 0.846], ["O", 0.4722, 0.0605, 0.88], ["O", 0.8311, 0.9986, 1.214], ["O", 0.1024, 0.4365, 1.22], ["O", 0.3417, 0.2671, 1.245], ["O", 0.3093, 0.7595, 1.371], ["O", 0.7587, 0.2462, 1.525], ["O", 0.795, 0.5135, 1.705], ["O", 0.1753, 0.9883, 1.724], ["O", 0.6719, 0.7387, 1.748]], "relaxed_in": "r²SCAN+rVV10"}, "bulk_crystal": {"cell": {"a": 7.818, "b": 9.487, "c": 10.542, "alpha": 112.05, "beta": 106.34, "gamma": 99.6}, "sites": [["Zr", "2i", 0.1138, 0.3891, 0.3799], ["Zr", "2i", 0.3746, 0.111, 0.1085], ["Te", "2i", 0.0211, 0.2692, 0.0084], ["Te", "2i", 0.2307, 0.0264, 0.7455], ["Te", "2i", 0.2464, 0.4998, 0.7812], ["Te", "2i", 0.4933, 0.7714, 0.4806], ["Br", "2i", 0.1035, 0.876, 0.3671], ["Br", "2i", 0.3691, 0.617, 0.1127], ["O", "2i", 0.0642, 0.606, 0.8254], ["O", "2i", 0.0757, 0.8264, 0.6831], ["O", "2i", 0.104, 0.4884, 0.5956], ["O", "2i", 0.167, 0.9139, 0.0497], ["O", "2i", 0.1838, 0.1387, 0.9227], ["O", "2i", 0.1859, 0.2606, 0.179], ["O", "2i", 0.2976, 0.591, 0.4209], ["O", "2i", 0.3183, 0.3258, 0.504], ["O", "2i", 0.4198, 0.012, 0.897], ["O", "2i", 0.4366, 0.6753, 0.8299], ["O", "2i", 0.4841, 0.1336, 0.3227]], "relaxed_in": "r²SCAN+rVV10", "starting_structure": "a measured one from the Crystallography Open Database"}}, "ground_state": {"method": "r²SCAN+rVV10", "program": "dft", "energy_above_hull_meV_per_atom": 0, "magnetic_order": "none"}, "notes_on_the_results": {"notes": ["The layer's gap comes out indirect, with its valence top at a point near k = (0.11, −0.17) and its conduction bottom at a point near k = (0.33, −0.44), but by under 0.1 eV, too little for the method to settle.", "In HSE06, by the DFT code, at the same positions and without spin–orbit coupling, the layer's gap is 4.34 eV, direct or nearly so. The crystal's gap in HSE06 is 3.65 eV.", "In the DFT code's r²SCAN+rVV10, the layer's gap is 3.53 eV with spin–orbit coupling and 3.62 eV without."]}, "run_times": {"this_property": ["r²SCAN+rVV10 single point, 18 runs (38 atoms): from 15 s (9 k-points, cell with vacuum) to 22 s (36 k-points) on 16 vCPUs, summing to 5.5 min.", "r²SCAN+rVV10 relaxation in a fixed cell, 5 runs (38 atoms, 9 k-points, cell with vacuum): from 27 s (7 steps) to 48 s (9 steps) on 16 vCPUs (AMD EPYC), summing to 2.9 min.", "r²SCAN+rVV10 single point with band energies, 4 runs (38 atoms, cell with vacuum): from 56 s (6 k-points, bands at 41 k-points) to 72 s (9 k-points, bands at 45 k-points) on 16 vCPUs (AMD EPYC), summing to 4.3 min.", "HSE06 single point with band energies, 2 runs (38 atoms, bands at 3 k-points): 36 s (12 k-points) and 59 s (4 k-points, cell with vacuum) on 32 vCPUs (AMD EPYC).", "r²SCAN+rVV10+SOC single point with band energies (38 atoms, 6 k-points, bands at 18 k-points, cell with vacuum): 85 s on 16 vCPUs (AMD EPYC).", "Together these used 4.6 vCPU-hours."]}}